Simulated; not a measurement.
{"step": "OH* → H* + O*", "face": "Ti₅Si₃(0001)", "about": "Part of a network of reactions for the thermal atomic layer deposition of Ti5Si3 on itself. The slab was cut from the crystal at rev-vdW-DF2's lattice (a = 7.444, c = 5.105 Å), and is 7.7 Å thick, with its lowest 53% of atoms held and Si and Ti outermost. In rev-vdW-DF2 it had the lowest surface energy of 13 endings of 3 low-index faces that aren't polar, each in its smallest cell, at chemical potentials midway between those of the film's equilibria with its two neighbouring solids. It's a magnet in rev-vdW-DF2, with up to 0.3 μB on an atom, and the learned potentials that proposed its structures take no spin. In rev-vdW-DF2's tests of this slab with Cl, CO and an adatom, a finer k-mesh than the energies' moved an energy of adsorption by up to 0.005 eV (0.2%), and more held layers by 0.08 eV (3.8%), where the percentages are of those energies' mean size. The moments lie in the slab's held underside, and the calculated crystal has none. They vary by a few μB a cell with the method and the k-mesh, at little cost in energy. r²SCAN+rVV10 would make the clean slab a stronger magnet, and 10 meV an atom lower than without spin, but that state isn't used.", "method": "Plane-wave PAW DFT in our DFT code. rev-vdW-DF2 made the structures and vibrations, from starts that learned potentials proposed, and r²SCAN+rVV10, optB88-vdW and RPBE are single points on those structures. optB88-vdW is close kin to rev-vdW-DF2, so their agreement shows little, and RPBE has no dispersion, so it binds large fragments too weakly. A star marks what is adsorbed. Each fragment is alone in its cell on a clean face, where a film that grows is crowded and rough. Energies are electronic, with no zero-point energy unless they say so. The slab is Ti54Si36, with its lowest 48 atoms held, in a cell of 1.44 nm² by 22.5 Å, with a dipole correction. Its k-mesh is 2×2 shifted for structures and 3×3 shifted for energies, which are extrapolated from a Gaussian smearing of 0.2 eV. Each energy had a search for lower electronic states. rev-vdW-DF2's also tested for a magnet, and the other methods have spin only where it found one. Wavenumbers are with the slab held still, so by the reduced mass the stretch of a bond to one of its atoms is too low, by up to about half where that atom is much the lighter. Reactants and products are each at their lowest found, and apart, from runs that aren't among those timed here. Atoms count as bonded within 1.22 times the sum of their covalent radii plus 0.1 Å, and hollows of different stacking aren't told apart.", "search": "The learned potential PET-MAD began 18 scans and 40 guesses with the bonds half made, and refined the lowest, which it also tried at 24 other places. Another learned potential climbed from 32 copies of the lowest tops. DFT tried 1 of the lowest paths, and a lower one may exist. Moves between sites and conformers are taken to be faster than the step. One calculator jumped between all these structures, which is the likely cause of any warning on its trajectory's energy.", "known_errors": ["Against 15 barriers of small molecules on Ru, Rh, Ir and NiAl, derived from measurements (three are those of functionals that match molecular beams, one of them RPBE), the mean absolute error was 0.41 eV (46% of the mean size) in rev-vdW-DF2, 0.50 (55%) in r²SCAN+rVV10, 0.35 (39%) in optB88-vdW and 0.16 (18%) in RPBE. On average rev-vdW-DF2 put the 7 from the gas 0.56 eV (77%) too low, the 5 splittings on the surface 0.29 eV (31%) too low and the 3 recombinations 0.28 eV (22%) too high. In rev-vdW-DF2, 29 differences between them of over 0.2 eV (0.87 on average) were 58% off, and 86% had the right sign. So rev-vdW-DF2 missed our pass mark (0.2 eV and 25%, with differences under 50% off and 85% right in sign). RPBE met it. Trends between faces are barely tested. No measured case had a halogen, a precursor or a large ligand, or was on Mo or a silicide.", "A random 162 steps were searched again on PET-MAD alone, about three times as hard and from another seed. In rev-vdW-DF2 its top was over 0.1 eV lower (about 14% of a typical barrier) in 24, and that much higher in 11. Only 10 of the lower ones were converged saddles that lead to the products, and those were at most 0.5 eV lower.", "As a test of the program alone, VASP made r²SCAN+rVV10 single points on the same structures for 1099 steps of smaller fragments without spin. Its barriers differed from our DFT code's by a mean 0.004 eV (0.6% of their mean size), and by at most 0.03."], "outcome": "The top is a saddle that was converged on DFT's forces, with a negative curvature along its mode. DFT relaxations from its two sides gave the structures before and after it. Those could stop at 0.05 eV/Å, so either may be a shelf and no true minimum.", "top_above_the_reactants_eV": {"rev-vdW-DF2": 0.51, "r²SCAN+rVV10": 0.55, "optB88-vdW": 0.55, "RPBE": 0.55, "range": "0.04 eV, 7% of their mean size (0.04 eV without RPBE)"}, "reaction_energy_eV": {"rev-vdW-DF2": -2.46, "r²SCAN+rVV10": -2.52, "optB88-vdW": -2.53, "RPBE": -2.0, "range": "0.53 eV, 22% of their mean size (0.07 eV without RPBE)", "signs": "agree"}, "rates": {"about": "By transition-state theory, at kT/h over the highest in free energy of the top and the two sides, with no tunnelling, diffusion or count of equivalent paths. Where two fragments meet, a constant is per site, and is to be multiplied by both coverages. The adsorbate's atoms vibrate harmonically on a rigid slab, with imaginary modes and those under 50 cm⁻¹ raised to that, which understates the entropy of what is loosely bound.", "°C": [200, 300, 400], "forward": {"rev-vdW-DF2_zero_point_change_to_the_top_eV": -0.16, "rev-vdW-DF2_prefactor_over_the_top_at_300_°C_per_s": "7.0e+12", "log10_rate_constant_per_s": {"rev-vdW-DF2": [9.0, 9.7, 10.2], "r²SCAN+rVV10": [8.6, 9.4, 9.9], "optB88-vdW": [8.6, 9.4, 9.9], "RPBE": [8.6, 9.4, 9.9], "range": [0.4, 0.3, 0.3], "range_without_RPBE": [0.4, 0.3, 0.3]}}, "backward": {"rev-vdW-DF2_zero_point_change_to_the_top_eV": -0.06, "rev-vdW-DF2_prefactor_over_the_top_at_300_°C_per_s": "1.4e+13", "log10_rate_constant_per_s": {"rev-vdW-DF2": [-18.0, -12.5, -8.6], "r²SCAN+rVV10": [-18.9, -13.3, -9.3], "optB88-vdW": [-19.1, -13.4, -9.4], "RPBE": [-13.4, -8.7, -5.4], "range": [5.7, 4.7, 4.0], "range_without_RPBE": [1.1, 0.9, 0.8]}}}, "in_rev-vdW-DF2": {"apart": {"OH*": "O to 3 Ti", "H*": "H to 3 Ti", "O*": "O to 6 Ti"}, "along_the_path": {"before": {"eV_against_the_top_on_the_structures_mesh": -0.53, "parting_O1–H2_Å": 0.97, "bonded": "O to 3 Ti"}, "top": {"eV_against_the_top_on_the_structures_mesh": 0.0, "parting_O1–H2_Å": 1.16, "bonded": "O to 3 Ti; H to 2 Ti"}, "after": {"eV_against_the_top_on_the_structures_mesh": -1.31, "parting_O1–H2_Å": 2.23, "bonded": "O to 3 Ti; H to 1 Si"}}, "at_the_top": {"bonds_to_the_slab_Å": {"O1–Ti(s)": [2.0, 2.11, 2.11], "H2–Ti(s)": [2.04, 2.05]}, "own_bonds_Å": {"O1–H2": 1.16}, "bader_charge_e": -0.96, "bader_charges_e": {"O1": -1.22, "H2": 0.26}, "work_function_eV": {"clean": 4.54, "with_it": 4.5}, "d_band_centre_of_the_bonded_atoms_when_clean_eV": 0.95, "moment_of_the_cell_μB": {"clean": 2.07, "with_it": 3.36}, "largest_move_of_a_slab_atom_Å": 0.22, "wavenumbers_cm-1": "1014i 285 352 419 900 1238", "structure_Å": "O1 0.00 0.00 0.90; H2 0.00 1.15 1.04; Ti(s) 0.00 -1.71 -0.14; Ti(s) -1.60 0.84 -0.20; Ti(s) 1.60 0.84 -0.20"}}, "doubts": ["Some of these results are doubtful; see the notes after them."], "notes_on_the_results": {"doubts": ["OH* has no spin in r²SCAN+rVV10, which would make the slab a stronger magnet. Its energy includes rev-vdW-DF2's change with spin less the clean slab's, of -0.04 eV.", "OH* had the program's warning on its electronic state: unconfirmed state.", "H* has no spin in r²SCAN+rVV10, which would make the slab a stronger magnet. Its energy includes rev-vdW-DF2's change with spin less the clean slab's, of -0.03 eV.", "H* had the program's warning on its electronic state: changed order, unconfirmed state.", "O* has no spin in r²SCAN+rVV10, which would make the slab a stronger magnet. Its energy includes rev-vdW-DF2's change with spin less the clean slab's, of -0.02 eV.", "O* had the program's warning on its electronic state: unconfirmed state.", "O* has an atom of O sunk below the slab's outer ones, and lies 0.24 eV in rev-vdW-DF2 under its lowest pose without that. Sites under a face weren't sought, so another face's or fragment's may have been missed.", "The top has no spin in r²SCAN+rVV10, which would make the slab a stronger magnet. Its energy includes rev-vdW-DF2's change with spin less the clean slab's, of -0.04 eV.", "The top had the program's warning on its electronic state: changed order, unconfirmed state."]}, "run_times": ["a search for a fragment's poses with the learned potential PET-MAD (92 atoms): 139 s on 16 vCPUs (Intel Xeon).", "a search for a step's saddles with the learned potential PET-MAD (92 atoms): 1,049 s on 16 vCPUs (AMD EPYC).", "rev-vdW-DF2 search for a saddle and its ends in our DFT code, with the learned potential PET-MAD choosing the steps (92 atoms): 2,170 s on 16 vCPUs (Intel Xeon).", "rev-vdW-DF2 relaxation of a slab in our DFT code (90 atoms): 360 s on 16 vCPUs (AMD EPYC).", "rev-vdW-DF2 single point on a slab in our DFT code, with a search for lower electronic states, 5 runs (90 to 92 atoms): 46 to 3,461 s each on 16 vCPUs (AMD EPYC, Intel Xeon).", "r²SCAN+rVV10 single point on a slab in our DFT code, with a search for lower electronic states, 2 runs (90 to 92 atoms): 187 to 191 s each on 16 vCPUs (AMD EPYC).", "optB88-vdW single point on a slab in our DFT code, with a search for lower electronic states, 2 runs (90 to 92 atoms): 1,516 to 1,603 s each on 16 vCPUs (Intel Xeon).", "RPBE single point on a slab in our DFT code, with a search for lower electronic states, 2 runs (90 to 92 atoms): 799 to 934 s each on 16 vCPUs (AMD EPYC).", "searches for saddles and their ends with a learned potential, and not DFT (92 atoms): 22 s on one shared H100.", "rev-vdW-DF2 force constants of an adsorbate by finite differences in our DFT code (92 atoms): 1,053 s on 16 vCPUs (AMD EPYC)."]}